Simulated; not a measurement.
{"formula": "Ga2Te3", "space_group": "C2/m", "property": "spin–orbit splittings at the band edges", "method": {"name": "r²SCAN with spin–orbit coupling", "program": "dft", "known_error": "In our tests on 11 semiconductors with no atom heavier than tellurium, r²SCAN's split-off energies were typically 5% under the measured ones (in Carrier and Wei, arXiv:cond-mat/0403409), while its gaps are usually too narrow, and its spin splittings have had only one test against measurement (Sakano et al., arXiv:1205.3005)."}, "notes": ["The bands, and so the gap, were made self-consistent with spin–orbit coupling, with no atom moved.", "The crystal has an inversion, which with time reversal keeps every level twofold, so no band's spins are split.", "Coordinates of k are in the reciprocal axes of the conventional cell."], "caution": "The crystal's structure or ground state is in some doubt; see the notes after the results.", "structure": {"cell": {"a": 14.501, "b": 4.009, "c": 10.93, "beta": 97.63}, "sites": [["Ga", "4i", 0.1674, 0, 0.4153], ["Ga", "4i", 0.3245, 0, 0.9351], ["Te", "4i", 0.1373, 0, 0.9073], ["Te", "4i", 0.349, 0, 0.407], ["Te", "4i", 0.4095, 0, 0.7434]], "relaxed_in": "r²SCAN+rVV10", "starting_structure": "a calculated one from the Open Quantum Materials Database"}, "values": {"r²SCAN_gap_without_the_coupling_eV": 0.4, "r²SCAN_gap_with_the_coupling_eV": 0.41, "valence_top_at": "zone-boundary point k = (0, 0, 0.5)", "conduction_bottom_at": "zone-boundary point k = (1, 0, 0)", "valence_spin_splitting_meV": 0, "valence_spin_splitting_coefficient_α_eV_Å": 0, "conduction_spin_splitting_meV": 0, "conduction_spin_splitting_coefficient_α_eV_Å": 0}, "measured": ["Measured on Ga2Te3 (sphalerite type, F-43m): band gap 1.1 eV.", "Measured on Ga2Te3 (F-43m): band gap 1.3 eV."], "ground_state": {"method": "r²SCAN+rVV10", "program": "dft", "energy_above_hull_meV_per_atom": 101, "magnetic_order": "none"}, "notes_on_the_results": {"notes": ["Without the coupling, neither edge is a threefold level that lies clear of the other bands, so no split-off energy is given.", "The remaining notes are on the crystal's structure and ground state.", "The crystal lies 101 meV per atom above another structure of this formula, one from the Materials Project in space group Cc.", "In r²SCAN+rVV10, a gap as narrow as this crystal's is often half the real one, or less."]}, "run_times": {"this_property": ["r²SCAN single point, 2 runs (10 atoms): 6 s (36 k-points) and 15 s (144 k-points) on 4 vCPUs (AMD EPYC).", "r²SCAN single point with band energies, 3 runs (10 atoms, 96 k-points): from 6 s (bands at 54 k-points) to 14 s (bands at 132 k-points) on 16 vCPUs (AMD EPYC), summing to 30 s.", "r²SCAN+SOC single point with band energies (10 atoms, 60 k-points, with a search for the band edges over many further k-points): 21 s on 16 vCPUs (AMD EPYC).", "Together these used 15 vCPU-minutes."]}}